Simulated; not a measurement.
{"formula": "Co2NbIn", "space_group": "P4/mmm", "property": "plasma frequency and Fermi velocity", "method": {"name": "r²SCAN", "program": "The DFT code and BoltzTraP2 26.3.1", "known_error": "In our tests on 28 metals, its plasma frequencies missed the measured ones by 13% in the median and were mostly too high, most of all in the magnets Fe and FeSn, at 1.7 and 2.6 times the measured."}, "notes": ["BoltzTraP2 interpolated the bands from 1080 irreducible k-points. The sums over the Fermi surface are at 300 K, without spin–orbit coupling. The plasma frequency is Drude's, unscreened. All electrons are taken to have one mean free path λ, which isn't calculated. Correlations that make electrons heavier are left out.", "These are the figures of the magnetic order that is given, and can change much with that order.", "The remaining notes are on the crystal's structure and ground state.", "r²SCAN puts the magnetic metals Cr, Fe and Co too low in energy beside many of their compounds, so one that has been made can seem unstable, most of all where that element is among its competing phases.", "r²SCAN can give a metal moments that are too large, or that the real one lacks, and can choose the wrong order."], "values": {"plasma_frequency_eV": 2.51, "rms_fermi_velocity_1e5_m_per_s": 2.77, "resistivity_times_mean_free_path_1e-16_ohm_m2": 26.2, "lowest_plasma_frequency_eV": 1.55, "highest_plasma_frequency_eV": 2.88, "resistivity_times_mean_free_path_along_best_axis_1e-16_ohm_m2": 18.7, "resistivity_times_mean_free_path_along_worst_axis_1e-16_ohm_m2": 127}, "structure": {"cell": {"a": 3.131, "c": 6.132}, "sites": [["Co", "2g", 0, 0, 0.2266], ["Nb", "1c", 0.5, 0.5, 0], ["In", "1d", 0.5, 0.5, 0.5]], "relaxed_in": "r²SCAN", "starting_structure": "a calculated one from the Alexandria database"}, "ground_state": {"method": "r²SCAN", "program": "dft", "energy_above_hull_meV_per_atom": 59, "magnetic_order": "antiferromagnetic"}, "notes_on_the_results": {"notes": ["The plasma frequency is 2.88 eV in the ab plane and 1.55 along c, with a root mean square of 2.51. On their own k-mesh, these sums have 0.47 states per eV and atom at the Fermi level.", "The resistivity times λ is 18.7 × 10⁻¹⁶ Ω m² in the ab plane and 127 along c, with a harmonic mean of 26.2.", "The remaining notes are on the crystal's structure and ground state.", "The crystal lies 59 meV per atom above another structure of this formula, one built by analogy with a form of Co₂NbAl, in space group Fm-3m."]}, "run_times": {"this_property": ["r²SCAN single point with band energies, 8 runs (8 atoms, 1,944 k-points, spin-polarised): from 23 s (bands at 180 k-points) to 69 s (bands at 320 k-points) on 16 vCPUs (Intel Xeon), summing to 5.0 min.", "BoltzTraP2, band interpolation and Boltzmann transport, 4 runs (8 atoms, 14 bands): from 5 s (84 irreducible k-points) to 12 s (1,080 irreducible k-points) on 4 vCPUs (AMD EPYC), summing to 34 s.", "Together these used 83 vCPU-minutes."]}}